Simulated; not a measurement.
{"formula": "Hf2ZrMn9", "space_group": "R-3m", "property": "magnetic moments under pressure", "method": {"name": "r²SCAN, from cells of slightly less and more volume with the shape and atoms relaxed, at 0 K", "program": "dft", "known_error": "In our tests of r²SCAN on three strongly magnetic metals, the net moment's fall with pressure was within 12% of the measured one in two of them, but three times too small in YFe₂, and in 29 crystals whose d ln m/d ln V was 1 or more, another meta-GGA found no magnetic order in half, and typically differed by a factor of two in the rest."}, "notes": ["r²SCAN can give V, Cr or Mn moments that are too large, or that the real metal lacks, and may then make it far too soft. In one test, on ten metals in which a third or more of the atoms were of those elements and had at least 1 μB, three bulk moduli were 24 to 43% below the measured ones, and the rest within 18%.", "The values leave out spin–orbit coupling.", "The remaining notes are on the crystal's structure and ground state.", "r²SCAN can give a metal moments that are too large, or that the real one lacks, and can choose the wrong order.", "r²SCAN's large moments on Mn made several metals' volumes over 5% too large in our tests."], "caution": "The crystal's structure or ground state is in some doubt; see the notes after the results.", "values": {"log_moment_slope_with_log_volume": 1.31, "hydrostatic_bulk_modulus_GPa": 81.2}, "structure": {"cell": {"a": 5.157, "c": 24.451}, "sites": [["Hf", "6c", 0, 0, 0.1399], ["Zr", "3a", 0, 0, 0], ["Mn", "3b", 0, 0, 0.5], ["Mn", "6c", 0, 0, 0.3365], ["Mn", "18h", 0.1621, 0.8379, 0.2483]], "relaxed_in": "r²SCAN", "starting_structure": "a calculated one from the Alexandria database"}, "ground_state": {"method": "r²SCAN", "program": "dft", "energy_above_hull_meV_per_atom": 52, "magnetic_order": "antiferromagnetic"}, "notes_on_the_results": {"notes": ["With 2% less and more volume (steps of 0.02 in ln V), and the shape and atoms relaxed, in the same magnetic order, the pressure changes by +1.68 and −1.56 GPa, which is a bulk modulus of 81.2 GPa. Each 1% of volume changes a by 0.35% and c by 0.30%.", "The integral of the spin density's size, which is 2.62 μB per atom, changes by −2.68% when squeezed and by +2.54% when stretched, so d ln m/d ln V is 1.31.", "The remaining notes are on the crystal's structure and ground state.", "In its magnetic order, a distortion strains the crystal by up to 1.3% and shifts atoms by up to 0.09 Å, which is averaged out in the structure that is given."]}, "run_times": {"this_property": ["r²SCAN relaxation in a fixed cell, 7 runs (24 atoms, 270 k-points, spin-polarised): from 2.8 min (1 step) to 19 min (7 steps) on 16 vCPUs, summing to 52 min."]}}